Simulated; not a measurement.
{"formula": "Cu2Au12Zn5", "space_group": "C2/m", "property": "orbital make-up of the electronic states", "method": {"name": "r²SCAN, with Löwdin's projections of the states", "program": "our DFT code", "known_error": "In our tests on 61 crystals, our DFT code and VASP agreed within 0.05 eV on a centre and 1 point on a share nine times in ten, but another choice of orbitals often changes a share by 10 to 60% of itself, and typically moves a centre by 0.1 eV, or by 0.3 for an early metal's d and 0.7 for a metal's p."}, "notes": ["Our DFT code projects the states on free atoms' orbitals, made orthogonal by Löwdin's method, and our own script averages over energy, so counts and shares are approximate.", "A shell's centre is the mean energy of the middle 80% of its filled states, over all its element's atoms, and its marks are the means around their 10% and 90% points. Its count includes its share of the bonds, so a formally empty shell has one too.", "In our tests against measurement (in arXiv:1505.05245 and arXiv:2007.11150), r²SCAN put the d states of Zn and Cd 1.6 to 3.2 eV too high.", "Energies are from the Fermi level, and states are counted down to −12 eV, or −17 for Zn 3d. A shell may have gaps between its marks, so its centre is a mean and needn't be a level. Weight in a distant band can pull a mark far out, and the centre too.", "Densities of states are of both spins, and are converged to about 5%, except beside narrow peaks and in dips. Those at the Fermi level are averaged over about 0.1 eV, so beside a steep edge they take in its tail.", "These states are calculated without spin–orbit coupling, which would split Au 5d."], "caution": "Some of these results are doubtful; see the notes after them.", "values": {"filled_shells": {"Cu 3d": {"electrons_per_atom": 9.8, "centre_eV": -2.35, "lower_mark_eV": -4.3, "upper_mark_eV": -1.7}, "Au 5d": {"electrons_per_atom": 9.8, "centre_eV": -4.73, "lower_mark_eV": -6.6, "upper_mark_eV": -2.9}, "Zn 3d": {"electrons_per_atom": 10.0, "centre_eV": -7.71, "lower_mark_eV": -8.1, "upper_mark_eV": -6.6}}, "states_at_the_fermi_level_per_eV_per_atom": 0.29, "mean_states_per_eV_per_atom_in_ranges_from_the_fermi_level": {"−1.5 to 0 eV": 0.29, "−0.3 to 0 eV": 0.28, "0 to 0.3 eV": 0.27, "0 to 1.5 eV": 0.25}, "shares_at_the_fermi_level_percent": {"Au 5d": 16, "Cu 3d": 5, "the rest": 78}, "states_at_the_fermi_level_per_eV_per_atom_of_its_element": {"Cu 3d": 0.15, "Au 5d": 0.076, "Zn 3d": 0.005}}, "structure": {"cell": {"a": 12.964, "b": 7.304, "c": 6.74, "beta": 98.6}, "sites": [["Cu", "4g", 0, 0.1968, 0], ["Au", "4i", 0.1328, 0, 0.8459], ["Au", "4i", 0.4589, 0, 0.7854], ["Au", "8j", 0.1077, 0.3005, 0.5811], ["Au", "8j", 0.187, 0.2004, 0.2046], ["Zn", "2c", 0, 0, 0.5], ["Zn", "4i", 0.2424, 0, 0.5531], ["Zn", "4i", 0.336, 0, 0.0636]], "relaxed_in": "r²SCAN", "starting_structure": "a calculated one from the Alexandria database"}, "ground_state": {"method": "r²SCAN", "program": "our DFT code", "energy_above_hull_meV_per_atom": 47, "magnetic_order": "none"}, "notes_on_the_results": {"notes": ["Within 1.5 eV of the Fermi level the density of states, per eV and atom and averaged over about 0.1 eV, is highest (0.34) at the lower end of that range. Within 1.5 eV of the Fermi level it is lowest (0.23) at the upper end of that range.", "The rest of the states lies in shells that aren't named, such as most elements' outer s, or in no orbital, as between the atoms. At the Fermi level it is so large that the named shells are a poor description. Most metals' empty p shells aren't projected on, so their neighbours' counts and shares take in part of that weight."]}, "run_times": {"this_property": ["Our DFT code, r²SCAN single point with density of states (19 atoms, 6×6×6 k-mesh, 1,210-point k-mesh for the density of states): 3.4 min on 16 vCPUs (Intel Xeon)."]}}